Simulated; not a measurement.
{"formula": "Rb2GaB5O10·4H2O", "space_group": "C222_1", "property": "electric field gradients and quadrupole couplings", "method": {"name": "r²SCAN", "program": "dft", "known_error": "In our tests on 74 crystals, 83 quadrupole couplings of various elements lay typically 10% from the measured ones, and within 25% four times in five, though small ones can be far off."}, "notes": ["The gradients are for atoms at rest. Vzz is the tensor's principal value of largest size. A coupling is the size of eQVzz/h, for the isotope's tabulated quadrupole moment Q (Stone, IAEA, INDC(NDS)-0833, 2021). A site's number counts its element's sites in the structure's order.", "Our tests had no ²H. Where water or a CH₃, NH₃ or NH₄ group turns, a measured coupling is an average, and can be far smaller.", "The remaining notes are on the crystal's structure and ground state.", "The gap in r²SCAN is typically 20 to 30% too narrow, by our tests."], "caution": "Some of these results are doubtful; see the notes after them.", "values": {"sites": {"Rb": {"Vzz_1e21_V_per_m2": 3.22, "asymmetry": 0.76, "isotope": "87Rb", "quadrupole_coupling_size_MHz": 10.4, "highest_NQR_line_MHz": 5.68}, "Ga": {"Vzz_1e21_V_per_m2": 2.16, "asymmetry": 0.91, "Vzz_axis": "at 83° to its shortest bond (to O)", "isotope": "69Ga", "quadrupole_coupling_size_MHz": 8.93, "highest_NQR_line_MHz": 5.04}, "H1": {"Vzz_1e21_V_per_m2": 4.05, "asymmetry": 0.09, "isotope": "2H", "quadrupole_coupling_size_MHz": 0.28, "highest_NQR_line_MHz": 0.216}, "H2": {"Vzz_1e21_V_per_m2": 3.43, "asymmetry": 0.14, "isotope": "2H", "quadrupole_coupling_size_MHz": 0.237, "highest_NQR_line_MHz": 0.186}, "H3": {"Vzz_1e21_V_per_m2": 3.82, "asymmetry": 0.12, "isotope": "2H", "quadrupole_coupling_size_MHz": 0.264, "highest_NQR_line_MHz": 0.206}, "H4": {"Vzz_1e21_V_per_m2": 3.67, "asymmetry": 0.1, "isotope": "2H", "quadrupole_coupling_size_MHz": 0.254, "highest_NQR_line_MHz": 0.197}, "B1": {"Vzz_1e21_V_per_m2": -0.36, "asymmetry": 0.09, "isotope": "11B", "quadrupole_coupling_size_MHz": 0.352, "highest_NQR_line_MHz": 0.176}, "B2": {"Vzz_1e21_V_per_m2": 2.52, "asymmetry": 0.26, "isotope": "11B", "quadrupole_coupling_size_MHz": 2.47, "highest_NQR_line_MHz": 1.25}, "B3": {"Vzz_1e21_V_per_m2": 2.55, "asymmetry": 0.29, "isotope": "11B", "quadrupole_coupling_size_MHz": 2.5, "highest_NQR_line_MHz": 1.27}, "O1": {"Vzz_1e21_V_per_m2": -13.4, "asymmetry": 0.81, "isotope": "17O", "quadrupole_coupling_size_MHz": 8.29, "highest_NQR_line_MHz": 2.26}, "O2": {"Vzz_1e21_V_per_m2": -14.4, "asymmetry": 0.84, "isotope": "17O", "quadrupole_coupling_size_MHz": 8.89, "highest_NQR_line_MHz": 2.41}, "O3": {"Vzz_1e21_V_per_m2": 7.7, "asymmetry": 0.35, "isotope": "17O", "quadrupole_coupling_size_MHz": 4.77, "highest_NQR_line_MHz": 1.4}, "O4": {"Vzz_1e21_V_per_m2": 8.59, "asymmetry": 0.18, "isotope": "17O", "quadrupole_coupling_size_MHz": 5.31, "highest_NQR_line_MHz": 1.58}, "O5": {"Vzz_1e21_V_per_m2": 8.28, "asymmetry": 0.12, "isotope": "17O", "quadrupole_coupling_size_MHz": 5.13, "highest_NQR_line_MHz": 1.53}, "O6": {"Vzz_1e21_V_per_m2": -13.6, "asymmetry": 0.81, "isotope": "17O", "quadrupole_coupling_size_MHz": 8.43, "highest_NQR_line_MHz": 2.3}, "O7": {"Vzz_1e21_V_per_m2": 7.72, "asymmetry": 0.33, "isotope": "17O", "quadrupole_coupling_size_MHz": 4.78, "highest_NQR_line_MHz": 1.41}, "O8": {"Vzz_1e21_V_per_m2": 7.88, "asymmetry": 0.22, "isotope": "17O", "quadrupole_coupling_size_MHz": 4.88, "highest_NQR_line_MHz": 1.45}}}, "structure": {"cell": {"a": 9.388, "b": 10.6, "c": 13.898}, "sites": [["Rb", "8c", 0.1487, 0.2364, 0.3444], ["Ga", "4a", 0.6292, 0, 0], ["H", "8c", 0.0653, 0.5009, 0.2162], ["H", "8c", 0.1185, 0.0177, 0.2062], ["H", "8c", 0.1607, 0.066, 0.1067], ["H", "8c", 0.1743, 0.4309, 0.4956], ["B", "4b", 0, 0.7973, 0.25], ["B", "8c", 0.0234, 0.2819, 0.5818], ["B", "8c", 0.1743, 0.1097, 0.6318], ["O", "4a", 0.2571, 0, 0], ["O", "4b", 0, 0.4458, 0.25], ["O", "8c", 0.0077, 0.3641, 0.9901], ["O", "8c", 0.0425, 0.2821, 0.8313], ["O", "8c", 0.1214, 0.121, 0.7232], ["O", "8c", 0.1149, 0.0934, 0.1658], ["O", "8c", 0.1302, 0.1942, 0.5611], ["O", "8c", 0.2311, 0.4827, 0.1112]], "relaxed_in": "r²SCAN", "starting_structure": "a calculated one from the Materials Project"}, "ground_state": {"method": "r²SCAN", "program": "dft", "energy_above_hull_meV_per_atom": 13, "magnetic_order": "none"}, "notes_on_the_results": {"notes": ["By Löwdin's projections, Ga's p orbital along the axis of Vzz holds 0.38 electrons, and the two across it 0.40 each on average. These counts move charge from anions to cations, so they compare only between sites with like neighbours, and to about 0.03 electron. In our tests an imbalance of under 0.2 electron followed the gradient poorly.", "Where the asymmetry is near 1, Vzz's sign and axis say little."]}, "run_times": {"this_property": ["r²SCAN single point with electric field gradients (60 atoms, 72 k-points): 32 s on 16 vCPUs (AMD EPYC).", "r²SCAN single point (60 atoms, 72 k-points): 51 s on 16 vCPUs (AMD EPYC).", "Together these used 22 vCPU-minutes."]}}